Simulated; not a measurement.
{"formula": "Ti3Rh4Au", "space_group": "P4/mmm", "property": "orbital make-up of the electronic states", "method": {"name": "r²SCAN, with Löwdin's projections of the states", "program": "our DFT code", "known_error": "In our tests on 61 crystals, our DFT code and VASP agreed within 0.05 eV on a centre and 1 point on a share nine times in ten, but another choice of orbitals often changes a share by 10 to 60% of itself, and typically moves a centre by 0.1 eV, or by 0.3 for an early metal's d and 0.7 for a metal's p."}, "notes": ["Our DFT code projects the states on free atoms' orbitals, made orthogonal by Löwdin's method, and our own script averages over energy, so counts and shares are approximate.", "A shell's centre is the mean energy of the middle 80% of its filled states, over all its element's atoms, and its marks are the means around their 10% and 90% points. Its count includes its share of the bonds, so a formally empty shell has one too.", "Energies are from the Fermi level, and states are counted down to −12 eV, or −17 for Ti 3d. A shell may have gaps between its marks, so its centre is a mean and needn't be a level. Weight in a distant band can pull a mark far out, and the centre too.", "Densities of states are of both spins, and are converged to about 5%, except beside narrow peaks and in dips. Those at the Fermi level are averaged over about 0.1 eV, so beside a steep edge they take in its tail.", "The rest of the states lies in shells that aren't named, such as most elements' outer s, or in no orbital, as between the atoms. Most metals' empty p shells aren't projected on, so their neighbours' counts and shares take in part of that weight.", "These states are calculated without spin–orbit coupling, which would split Au 5d."], "structure": {"cell": {"a": 4.226, "c": 6.68}, "sites": [["Ti", "1a", 0, 0, 0], ["Ti", "1b", 0, 0, 0.5], ["Ti", "1c", 0.5, 0.5, 0], ["Rh", "4i", 0, 0.5, 0.2253], ["Au", "1d", 0.5, 0.5, 0.5]], "relaxed_in": "r²SCAN", "starting_structure": "a calculated one from the Alexandria database"}, "values": {"filled_shells": {"Ti 3d": {"electrons_per_atom": 2.7, "centre_eV": -2.99, "lower_mark_eV": -5.2, "upper_mark_eV": -0.7}, "Rh 4d": {"electrons_per_atom": 8.3, "centre_eV": -3.27, "lower_mark_eV": -5.2, "upper_mark_eV": -1.5}, "Au 5d": {"electrons_per_atom": 9.6, "centre_eV": -4.97, "lower_mark_eV": -6.0, "upper_mark_eV": -2.2}}, "states_at_the_fermi_level_per_eV_per_atom": 0.51, "mean_states_per_eV_per_atom_in_ranges_from_the_fermi_level": {"−1.5 to 0 eV": 0.61, "−0.3 to 0 eV": 0.36, "0 to 0.3 eV": 0.73, "0 to 1.5 eV": 1.38}, "shares_at_the_fermi_level_percent": {"Ti 3d": 49, "Rh 4d": 36, "Au 5d": 2, "the rest": 14}, "states_at_the_fermi_level_per_eV_per_atom_of_its_element": {"Ti 3d": 0.66, "Rh 4d": 0.36, "Au 5d": 0.075}}, "ground_state": {"method": "r²SCAN", "program": "our DFT code", "energy_above_hull_meV_per_atom": 59, "magnetic_order": "none"}, "notes_on_the_results": {"notes": ["Within 1.5 eV of the Fermi level the density of states, per eV and atom and averaged over about 0.1 eV, is highest (2.04) at +0.55 eV. It stays above half of that from +0.28 to +1.23 eV. Within 1.5 eV of the Fermi level it is lowest (0.26) at −0.50 eV.", "The remaining notes are on the crystal's structure and ground state.", "Another structure of this formula, one built by analogy with a form of LiTi₃Rh₄, in space group R-3m, lies 38 meV per atom below the crystal."]}, "run_times": {"this_property": ["Our DFT code, r²SCAN single point with density of states (8 atoms, 486 k-points, 2,560-point k-mesh for the density of states): 13 s on 16 vCPUs (AMD EPYC)."]}}